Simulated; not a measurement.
{"formula": "Sc2Ru5GeSi2", "space_group": "P4/mbm", "property": "band gap", "method": {"name": "HSE06, without phonons or spin–orbit coupling", "program": "dft", "known_error": "In our tests HSE06 closed several narrow gaps, of up to 0.3 eV, and an optical one of 0.75 eV. A zero can also be false where the real crystal has a lower symmetry."}, "values": {"band_gap_eV": 0.0}, "structure": {"cell": {"a": 9.708, "c": 3.129}, "sites": [["Sc", "4g", 0.1717, 0.6717, 0], ["Ru", "2c", 0, 0.5, 0.5], ["Ru", "8j", 0.0689, 0.2025, 0.5], ["Ge", "2a", 0, 0, 0], ["Si", "4g", 0.3708, 0.8708, 0]], "relaxed_in": "r²SCAN", "starting_structure": "a calculated one from the Alexandria database"}, "ground_state": {"method": "r²SCAN", "program": "dft", "energy_above_hull_meV_per_atom": 13, "band_gap_eV": 0.0, "magnetic_order": "none"}, "run_times": {"this_property": ["HSE06 single point with band energies (20 atoms, 81 k-points, bands at 12 k-points): 1.9 min on 16 vCPUs (Intel Xeon)."]}}